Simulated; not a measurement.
{"formula": "CdVCl4", "space_group": "C2/m", "property": "Bader charges", "method": {"name": "r²SCAN+U+rVV10 (U = 1 eV on V), with Bader's analysis of the density", "program": "our DFT code", "known_error": "In our tests on over 100 crystals, our DFT code's and VASP's mean charges of an element differed by 0.01 e in the median, and by about 0.3 e at most, in perchlorates, where our DFT code's match a calculation with all the electrons."}, "notes": ["A Bader charge is not an oxidation state: in a salt it's usually smaller, and in an alloy it also counts how the atoms share the space.", "Our own script averages the atoms' charges, and gives any maximum of the density on a bond between two like atoms of a non-metal or metalloid to those atoms.", "The remaining notes are on the crystal's structure and ground state.", "In our tests on five chlorides and bromides, the gap in r²SCAN with a U was up to 1.5 eV too narrow.", "r²SCAN+U+rVV10 can choose the wrong magnetic order, or give one to a crystal that really has none."], "structure": {"cell": {"a": 13.325, "b": 3.695, "c": 6.513, "beta": 119.75}, "sites": [["Cd", "2a", 0, 0, 0], ["V", "2d", 0, 0.5, 0.5], ["Cl", "4i", 0.1199, 0, 0.4676], ["Cl", "4i", 0.3778, 0, 0.0594]], "relaxed_in": "r²SCAN+U+rVV10 (U = 1 eV on V)", "starting_structure": "a calculated one from the Alexandria database"}, "values": {"mean_charges_e": {"Cd": 1.2, "V": 1.45, "Cl": -0.66}, "mean_basin_volumes_Å3": {"Cd": 15.7, "V": 11.5, "Cl": 28.0}}, "ground_state": {"method": "r²SCAN+U+rVV10", "program": "our DFT code", "energy_above_hull_meV_per_atom": 9, "magnetic_order": "antiferromagnetic"}, "run_times": {"this_property": ["Our DFT code, r²SCAN+U+rVV10 single point with Bader charges (24 atoms, 100 k-points, spin-polarised): 60 s on 16 vCPUs (Intel Xeon)."]}}